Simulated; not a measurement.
{"material": "amorphous SiO₂/largely crystalline HfO₂ with an oxide layer of 75% La and 25% Tc", "family": "dipole layers between amorphous silica and largely crystalline hafnia", "design": {"dopant": "La", "codopant": "Tc", "share": 25}, "added_cations_1e14_per_cm2": {"La": 5.44, "Tc": 1.81}, "method": "Learned potentials made this structure. NEP89 quenched the two films, and PET-MAD relaxed them, and then, with every mass set to 25 u, melted the middle of the stack at 5000 K, held it at 3200 K for 4.5 ps, cooled it to 1400 K in 9 ps and then to 100 K, and relaxed it. r²SCAN at 500 eV (PAW, Γ point, dipole correction) then relaxed it for up to 12 steps, towards 0.12 eV/Å. Atoms tagged 0 stayed where the potentials put them, and those tagged 2 moved as one body. The undoped stacks' and crystalline oxides' values were calculated beforehand in the DFT code, with the same PAW files. A threshold shift is the vacuum step of a blank, which is the same stack with a layer of HfO₂, less this stack's. In trials with Tc alone, no chain of bonds joined the silica to the hafnia in 8 of 11 cells. The shift of such a cell is that of two separate faces with the oxide between them, and not of a bonded gate stack.", "check_against_measurements": "This method missed its check: for six elements, differences between mean shifts were 0.32 V off, where 0.25 was allowed and predicting no change gives 0.44. That supports a large change's direction, and not its size. The other quantities are unchecked. No measured shift was compared for Tc.", "limits": "There is no silicon channel, gate metal or fixed charge, and the layer was put at the interface by hand. The potentials have no explicit long-range electrostatics. PET-MAD's energies favour large dipoles more than r²SCAN's do, so it probably exaggerates differences between layers. The slab's free faces can set its gap. The melt's height is fixed by an assumed volume for each oxide, which the added thickness mostly repeats.", "note": "This is one small glass. Its step scatters from glass to glass by 0.6 to 1.2 V, depending on the layer, so only the mean of many is a prediction. A state's shares are as the DFT code divides it among the atoms, and another division would give other shares.", "zero_of_the_shifts": "The blank only adds HfO₂ to HfO₂, which should shift nothing, yet its vacuum step lies 0.26 ± 0.05 V from that of the stack with no layer, for an unknown cause. So the zero of these shifts is unsure by about that much, and those from the blank were mostly more negative than the measured ones.", "threshold_shift_of_all_cells_V": {"mean": -0.511, "standard_error": 0.071, "cells": 113, "mean_from_the_stack_with_no_layer": -0.247}, "left_out_of_the_mean_because": "the gap was under 0.2 eV", "r2SCAN": {"vacuum_step_hafnia_less_silica_eV": -0.169, "slab_gap_eV": 0.055, "highest_filled_state_shares": {"O": 0.95, "Si": 0.0, "Hf": 0.04, "La": 0.0, "Tc": 0.0}, "lowest_empty_state_shares": {"O": 0.48, "Si": 0.01, "Hf": 0.0, "La": 0.01, "Tc": 0.5}, "threshold_shift_V": -1.201, "largest_force_left_eV_per_angstrom": 0.109, "dopants": {"La": {"effective_coordination_number": 4.77, "oxygen_bond_angstrom": 2.389, "share_of_its_oxygens_on_Si": 0.38, "share_of_its_oxygens_on_Hf": 0.54}, "Tc": {"effective_coordination_number": 4.35, "oxygen_bond_angstrom": 1.786, "share_of_its_oxygens_on_Si": 0.4, "share_of_its_oxygens_on_Hf": 0.2}}, "Si_O_Si_bridges": 39, "oxygens_on_one_Si": 18, "O_O_bonds": 0}, "structure_from_the_learned_potentials": {"cell_angstrom": [10.5, 10.5, 30.0], "elements": "O O Si O O O O Si Si O O Si O O O Si O O Si Si Si O O Si O O O Si O O Si Si O O O O O Si Si O O O Si Si O O Si O O Si O O O O O O O O O Si O Si Si O O O O Si Si O O Si Hf O O O Hf Hf O O O Hf O Hf O Hf Hf O O Hf Hf O O O O Hf O O O O Hf Hf O Hf Hf O O O O O O O O O Hf Hf Hf Hf O O O O O Hf O O Hf O O O O Hf O O O Hf Hf O O O Hf O O O O O O La O O O O O O O O La O O La O Tc La La Tc O O La", "tags": "100010111010110001101101111100110011101101010001000101011110010100001000112212121111212222222122211212122112112211121222122111111112122211221221111111111111111111111111", "positions_angstrom": [[0.678, 3.393, 10.402], [0.514, 7.755, 7.914], [7.578, 5.099, 5.952], [5.448, 2.96, 7.307], [9.967, 1.261, 11.376], [6.96, 9.418, 5.735], [0.048, 9.849, 13.211], [10.111, 4.578, 10.852], [3.022, 0.345, 9.44], [1.35, 4.02, 5.368], [8.093, 8.526, 12.875], [0.034, 3.964, 6.352], [1.65, 0.841, 10.158], [9.897, 3.947, 14.668], [3.249, 5.728, 5.598], [6.077, 6.374, 8.206], [7.47, 6.648, 5.379], [10.055, 5.85, 9.803], [0.898, 1.932, 11.099], [3.808, 7.034, 6.362], [7.351, 3.033, 11.339], [3.856, 1.6, 14.243], [5.039, 7.69, 5.534], [1.988, 8.734, 16.196], [1.754, 5.063, 14.484], [8.118, 9.828, 10.165], [7.321, 1.935, 10.102], [5.006, 4.94, 10.582], [6.71, 7.757, 7.639], [0.316, 5.029, 7.544], [7.843, 0.61, 9.261], [4.089, 9.294, 11.656], [4.504, 6.445, 7.736], [2.979, 3.756, 7.439], [8.613, 4.012, 10.983], [4.145, 10.459, 10.533], [6.005, 10.33, 14.727], [4.164, 3.02, 8.264], [2.37, 5.706, 15.855], [8.468, 1.752, 15.664], [4.05, 3.232, 5.116], [2.063, 6.259, 9.25], [5.555, 2.891, 5.7], [6.964, 7.844, 18.592], [9.461, 0.794, 8.546], [3.743, 1.508, 8.672], [9.966, 0.881, 7.017], [3.691, 8.036, 10.752], [0.534, 10.145, 6.704], [2.902, 4.169, 5.848], [2.411, 9.718, 8.444], [5.957, 6.03, 9.782], [6.595, 4.036, 5.188], [7.509, 2.368, 12.81], [0.008, 2.388, 6.74], [10.043, 6.534, 14.322], [6.031, 4.04, 11.49], [3.681, 5.625, 11.258], [1.296, 7.476, 11.419], [0.559, 6.25, 8.555], [9.084, 4.483, 5.787], [0.222, 5.123, 13.938], [1.488, 8.949, 7.358], [4.417, 3.837, 9.582], [8.576, 0.774, 6.207], [6.12, 1.372, 5.525], [6.996, 5.216, 7.488], [7.029, 0.372, 6.461], [2.59, 6.813, 10.732], [2.605, 8.134, 6.472], [6.599, 0.377, 8.086], [6.583, 7.89, 6.015], [1.217, 2.125, 19.197], [1.667, 1.912, 12.557], [6.412, 5.59, 24.876], [1.493, 0.342, 23.07], [4.11, 3.826, 20.677], [2.604, 9.089, 23.352], [8.03, 3.433, 19.002], [9.27, 3.84, 22.872], [5.394, 5.366, 21.086], [9.806, 8.461, 14.358], [6.793, 9.053, 17.522], [9.114, 3.749, 20.665], [3.97, 2.092, 24.841], [1.524, 9.194, 19.601], [0.018, 0.338, 24.458], [4.023, 0.342, 22.876], [9.218, 2.091, 24.832], [2.607, 2.091, 23.361], [7.854, 5.589, 23.349], [9.217, 5.594, 24.828], [6.413, 9.085, 24.877], [10.457, 2.066, 20.726], [1.161, 2.09, 24.884], [5.268, 0.336, 24.461], [4.02, 3.839, 22.877], [3.786, 6.193, 18.885], [5.324, 0.211, 19.432], [6.739, 3.837, 23.07], [1.794, 5.523, 19.13], [5.267, 7.337, 24.455], [5.279, 2.173, 20.956], [5.268, 3.838, 24.462], [7.856, 2.089, 23.354], [0.382, 9.006, 15.998], [0.17, 9.201, 21.128], [1.49, 3.84, 23.071], [8.558, 5.657, 21.166], [2.615, 3.628, 19.165], [9.268, 7.338, 22.865], [6.74, 0.338, 23.067], [2.717, 5.556, 21.162], [1.355, 5.464, 17.118], [4.437, 6.956, 20.698], [0.015, 3.839, 24.46], [5.329, 5.047, 17.507], [2.604, 5.591, 23.355], [1.16, 5.592, 24.878], [9.272, 0.343, 22.87], [2.413, 8.782, 17.751], [4.018, 7.337, 22.871], [6.413, 2.086, 24.881], [3.957, 0.558, 20.788], [7.965, 2.058, 21.251], [0.127, 2.267, 17.574], [9.287, 0.297, 20.734], [2.76, 2.158, 21.278], [5.474, 9.074, 12.462], [3.072, 9.076, 21.027], [2.604, 0.559, 19.23], [0.015, 7.339, 24.452], [8.154, 9.093, 21.289], [1.487, 7.34, 23.06], [3.97, 9.087, 24.827], [7.854, 9.088, 23.347], [6.541, 1.967, 19.317], [6.083, 1.485, 17.278], [6.738, 7.339, 23.059], [1.162, 9.086, 24.877], [9.419, 7.535, 20.758], [9.219, 9.09, 24.822], [3.968, 5.592, 24.832], [0.094, 0.003, 19.011], [1.199, 1.188, 15.011], [2.425, 7.317, 15.553], [8.542, 7.801, 18.986], [8.914, 0.013, 17.2], [0.089, 4.38, 19.417], [2.914, 9.865, 15.424], [2.93, 9.842, 12.709], [6.038, 7.534, 14.67], [6.7, 4.188, 16.332], [6.62, 6.454, 17.844], [0.772, 7.227, 19.664], [0.147, 4.939, 12.33], [10.19, 9.374, 10.961], [5.262, 3.639, 18.895], [8.186, 9.167, 15.21], [9.282, 3.974, 17.061], [3.838, 5.113, 16.156], [6.666, 8.891, 13.944], [9.677, 1.796, 13.706], [4.817, 10.098, 17.327], [2.459, 0.68, 13.962], [8.048, 0.578, 19.174], [5.872, 7.985, 19.8], [6.332, 2.388, 15.098]]}, "structure_after_r2SCAN": {"cell_angstrom": [10.5, 10.5, 30.0], "elements": "O O Si O O O O Si Si O O Si O O O Si O O Si Si Si O O Si O O O Si O O Si Si O O O O O Si Si O O O Si Si O O Si O O Si O O O O O O O O O Si O Si Si O O O O Si Si O O Si Hf O O O Hf Hf O O O Hf O Hf O Hf Hf O O Hf Hf O O O O Hf O O O O Hf Hf O Hf Hf O O O O O O O O O Hf Hf Hf Hf O O O O O Hf O O Hf O O O O Hf O O O Hf Hf O O O Hf O O O O O O La O O O O O O O O La O O La O Tc La La Tc O O La", "tags": "100010111010110001101101111100110011101101010001000101011110010100001000112212121111212222222122211212122112112211121222122111111112122211221221111111111111111111111111", "positions_angstrom": [[0.605, 3.352, 10.491], [0.514, 7.755, 7.914], [7.578, 5.099, 5.952], [5.448, 2.96, 7.307], [9.91, 1.168, 11.445], [6.96, 9.418, 5.735], [0.479, 9.791, 13.253], [10.052, 4.588, 10.851], [2.986, 0.365, 9.43], [1.35, 4.02, 5.368], [8.321, 8.627, 12.684], [0.034, 3.964, 6.352], [1.6, 0.844, 10.139], [9.69, 3.973, 14.484], [3.249, 5.728, 5.598], [6.077, 6.374, 8.206], [7.47, 6.648, 5.379], [10.023, 5.828, 9.764], [0.811, 1.87, 11.125], [3.808, 7.034, 6.362], [7.291, 3.025, 11.321], [3.608, 1.554, 14.366], [5.039, 7.69, 5.534], [1.788, 8.684, 16.227], [1.569, 5.073, 14.423], [8.085, 9.823, 10.124], [7.31, 1.956, 10.061], [4.986, 4.958, 10.573], [6.71, 7.757, 7.639], [0.316, 5.029, 7.544], [7.834, 0.623, 9.243], [4.142, 9.306, 11.6], [4.504, 6.445, 7.736], [2.979, 3.756, 7.439], [8.569, 4.002, 11.026], [4.123, 10.474, 10.496], [5.996, 10.395, 14.437], [4.164, 3.02, 8.264], [2.162, 5.706, 15.799], [8.197, 1.986, 15.716], [4.05, 3.232, 5.116], [2.062, 6.247, 9.237], [5.555, 2.891, 5.7], [6.693, 8.01, 18.395], [9.461, 0.794, 8.546], [3.743, 1.508, 8.672], [9.966, 0.881, 7.017], [3.711, 8.029, 10.744], [0.534, 10.145, 6.704], [2.902, 4.169, 5.848], [2.411, 9.718, 8.444], [5.949, 6.042, 9.784], [6.595, 4.036, 5.188], [7.366, 2.299, 12.762], [0.008, 2.388, 6.74], [9.892, 6.601, 14.307], [5.995, 4.05, 11.48], [3.654, 5.63, 11.25], [1.288, 7.531, 11.333], [0.559, 6.25, 8.555], [9.084, 4.483, 5.787], [0.047, 5.185, 13.871], [1.488, 8.949, 7.358], [4.408, 3.855, 9.57], [8.576, 0.774, 6.207], [6.12, 1.372, 5.525], [6.996, 5.216, 7.488], [7.029, 0.372, 6.461], [2.59, 6.825, 10.706], [2.605, 8.134, 6.472], [6.599, 0.377, 8.086], [6.583, 7.89, 6.015], [0.982, 2.249, 19.149], [1.654, 1.775, 12.552], [6.079, 5.739, 24.77], [1.16, 0.491, 22.964], [3.834, 3.998, 20.602], [2.271, 9.238, 23.246], [7.787, 3.563, 18.896], [8.937, 3.99, 22.765], [5.097, 5.57, 20.997], [9.877, 8.557, 14.27], [6.595, 9.214, 17.29], [8.846, 3.891, 20.574], [3.636, 2.241, 24.734], [1.231, 9.297, 19.566], [-0.316, 0.488, 24.351], [3.69, 0.492, 22.77], [8.885, 2.241, 24.725], [2.274, 2.241, 23.254], [7.521, 5.738, 23.242], [8.884, 5.744, 24.721], [6.08, 9.234, 24.77], [10.155, 2.196, 20.631], [0.828, 2.239, 24.778], [4.935, 0.485, 24.355], [3.687, 3.988, 22.77], [3.526, 6.293, 18.768], [5.118, 0.356, 19.446], [6.406, 3.986, 22.963], [1.512, 5.644, 19.057], [4.934, 7.486, 24.348], [4.971, 2.336, 20.905], [4.935, 3.987, 24.356], [7.522, 2.238, 23.247], [0.195, 8.989, 16.051], [-0.118, 9.325, 21.064], [1.157, 3.989, 22.964], [8.269, 5.802, 21.025], [2.366, 3.762, 19.068], [8.934, 7.488, 22.758], [6.407, 0.487, 22.96], [2.425, 5.728, 21.028], [1.108, 5.534, 17.027], [4.14, 7.14, 20.585], [-0.318, 3.989, 24.353], [5.071, 5.192, 17.48], [2.271, 5.741, 23.248], [0.826, 5.741, 24.772], [8.938, 0.493, 22.763], [2.245, 8.802, 17.747], [3.685, 7.486, 22.764], [6.079, 2.235, 24.774], [3.665, 0.721, 20.72], [7.642, 2.207, 21.119], [-0.067, 2.362, 17.483], [8.996, 0.432, 20.65], [2.431, 2.294, 21.147], [5.654, 9.052, 12.206], [2.802, 9.2, 20.916], [2.374, 0.657, 19.106], [-0.318, 7.488, 24.345], [7.838, 9.238, 21.164], [1.154, 7.489, 22.953], [3.637, 9.237, 24.72], [7.521, 9.238, 23.24], [6.278, 2.134, 19.308], [5.674, 1.631, 17.193], [6.405, 7.488, 22.953], [0.828, 9.236, 24.77], [9.097, 7.673, 20.66], [8.886, 9.239, 24.715], [3.635, 5.741, 24.725], [-0.157, 0.128, 18.951], [1.022, 1.197, 14.992], [2.242, 7.327, 15.496], [8.245, 7.982, 18.868], [8.716, 0.131, 17.174], [-0.161, 4.491, 19.333], [2.65, 9.821, 15.364], [3.164, 9.886, 12.774], [6.378, 7.727, 14.519], [6.451, 4.325, 16.291], [6.369, 6.625, 17.641], [0.453, 7.358, 19.545], [0.088, 5.118, 12.258], [10.14, 9.311, 10.903], [5.051, 3.806, 18.875], [8.33, 9.733, 14.8], [9.04, 4.068, 16.985], [3.623, 5.104, 16.079], [6.811, 9.081, 13.668], [9.392, 1.769, 13.805], [4.526, 10.204, 17.425], [2.264, 0.592, 13.973], [7.777, 0.728, 19.061], [5.504, 8.174, 19.516], [6.016, 2.563, 15.114]]}, "run_times": ["melt and quench of 2 cells with the learned potential PET-MAD, 64 runs (168 atoms): 2,134 to 11,784 s each on 4 vCPUs (AMD EPYC, Intel Xeon).", "r²SCAN relaxation, 128 runs (168 atoms): 155 to 1,141 s each on 16 vCPUs (AMD EPYC, Intel Xeon).", "HSE06 single point, 4 runs (168 atoms): 984 to 2,833 s each on 16 vCPUs (AMD EPYC, Intel Xeon)."]}